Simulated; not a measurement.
{"series": "Wet etching by H₂SO₄, with 3 further water molecules: M(OH)₂(H₂O)–NHM(OH)₂(H₂O)", "what_changes": "the element M", "about": "These values are gathered from the members' own records, and the series may have further members that aren't given here. A pair of members is compared in the methods that have both. The methods disagree on it if two put it in opposite orders, each by more than any stated margin, and it's otherwise too close to tell if one is within that margin. Signs are counted likewise. A percentage is null where the mean size is within the margin. Agreement between methods doesn't show that they're right.", "quantities": [{"quantity": "the free-energy barrier at 25 °C, in kJ/mol, as the largest rise from the separate reactants, their complex or an intermediate", "methods_and_checks": ["Each cluster is a free molecule, whose name gives the bond that breaks after a dash, or as atoms 1 and 2 of its SMILES, and one step's rate isn't a film's etch rate. The functionals' values are def2-TZVPD single points by PySCF 2.15.1, in SMD water unless another continuum is named, on B3LYP-D4's structures, which a learned potential proposed, and with B3LYP-D4's vibrations. Any CCSD(T) is Psi4 1.11's DLPNO, with MP2's correction to the basis limit and ωB97M-V's solvation. The separate reactants are the cluster alone, and the etchant with its waters, each at 1 mol/L but for water, which is pure. Every method's barrier is along the path whose top is the lowest found by ωB97M-V, though it may start from a minimum beside that path, and every method's highest free energy is on that same path, which needn't be the lowest by the other methods. These calculations missed their check against measurements. ωB97M-V's barriers are 13 kJ/mol (17%) off on average for molecules in water, and order 49 of 53 clearly different pairs rightly, but its differences are about as far off as the measured ones are large. Against films' etch rates it's 27 kJ/mol (30%) off for Si, Ge and their compounds, and 44 (54%) too low for metals' oxides. It orders only 24 of 35 clear pairs of films rightly, and wrongly makes nitride faster than silica in dilute HF, and Ge slower than Si in H₂O₂.", "A metal starts with at most four neighbours here, fewer than it has in many solids, and so may react far more easily than its film. Its levels include its uptake of water, which is taken to be fast, so they aren't like for like with a nonmetal's. It can take up only the case's own few waters, which it shares with any second metal, so it may still have too few.", "The etchant's parts start together, and the cost of bringing them together from a dilute bath is left out."], "members": [{"member": "Al(OH)₂(H₂O)–NHAl(OH)₂(H₂O)", "note": "Binding first. Its zero leaves out the coming together of HSO₄⁻ and H₃O⁺ from a dilute bath, whose free energy is +21 kJ/mol by ωB97M-V at 1 mol/L, from three waters round each. The cluster's form has NH₂(Al)(Al) and OH(Al) in place of the named form's NH(Al)(Al) and OH₂(Al), since none was found that is clearly lower by ωB97M-V.", "ωB97M-V": 76.4, "PBE0-D3(BJ)": 66.2, "r²SCAN-D4": 64.8, "LC-ωPBE-D3(BJ)": 74.7, "ωB97M-V in C-PCM": 82.2}, {"member": "Ga(OH)₂(H₂O)–NHGa(OH)₂(H₂O)", "note": "Binding first. Its zero leaves out the coming together of HSO₄⁻ and H₃O⁺ from a dilute bath, whose free energy is +21 kJ/mol by ωB97M-V at 1 mol/L, from three waters round each. The cluster's form has NH₂(Ga)(Ga) and OH(Ga) in place of the named form's NH(Ga)(Ga) and OH₂(Ga), since none was found that is clearly lower by ωB97M-V.", "ωB97M-V": 80.3, "PBE0-D3(BJ)": 69.6, "r²SCAN-D4": 81.6, "LC-ωPBE-D3(BJ)": 76.6, "ωB97M-V in C-PCM": 78.8}], "agreement": {"margin": 4.0, "all methods": {"on_each_member's_sign": {"agree": 2, "disagree": 0}, "on_each_pair's_order": {"agree": 0, "disagree": 0, "too_close_to_tell": 1}}, "PBE0-D3(BJ) against ωB97M-V": {"on_each_member's_sign": {"agree": 2, "disagree": 0}, "on_each_pair's_order": {"agree": 0, "disagree": 0, "too_close_to_tell": 1}, "mean_difference": -10.5, "mean_absolute_difference_as_percent_of_the_mean_size": 13.3, "mean_absolute_difference_in_changes_between_members_as_percent_of_their_mean_size": null}, "r²SCAN-D4 against ωB97M-V": {"on_each_member's_sign": {"agree": 2, "disagree": 0}, "on_each_pair's_order": {"agree": 0, "disagree": 0, "too_close_to_tell": 1}, "mean_difference": -5.15, "mean_absolute_difference_as_percent_of_the_mean_size": 8.2, "mean_absolute_difference_in_changes_between_members_as_percent_of_their_mean_size": null}, "LC-ωPBE-D3(BJ) against ωB97M-V": {"on_each_member's_sign": {"agree": 2, "disagree": 0}, "on_each_pair's_order": {"agree": 0, "disagree": 0, "too_close_to_tell": 1}, "mean_difference": -2.7, "mean_absolute_difference_as_percent_of_the_mean_size": 3.4, "mean_absolute_difference_in_changes_between_members_as_percent_of_their_mean_size": null}, "ωB97M-V in C-PCM against ωB97M-V": {"on_each_member's_sign": {"agree": 2, "disagree": 0}, "on_each_pair's_order": {"agree": 0, "disagree": 0, "too_close_to_tell": 1}, "mean_difference": 2.15, "mean_absolute_difference_as_percent_of_the_mean_size": 4.7, "mean_absolute_difference_in_changes_between_members_as_percent_of_their_mean_size": null}}}, {"quantity": "the path's highest free energy above the separate reactants at 25 °C, in kJ/mol", "methods_and_checks": ["Each cluster is a free molecule, whose name gives the bond that breaks after a dash, or as atoms 1 and 2 of its SMILES, and one step's rate isn't a film's etch rate. The functionals' values are def2-TZVPD single points by PySCF 2.15.1, in SMD water unless another continuum is named, on B3LYP-D4's structures, which a learned potential proposed, and with B3LYP-D4's vibrations. Any CCSD(T) is Psi4 1.11's DLPNO, with MP2's correction to the basis limit and ωB97M-V's solvation. The separate reactants are the cluster alone, and the etchant with its waters, each at 1 mol/L but for water, which is pure. Every method's barrier is along the path whose top is the lowest found by ωB97M-V, though it may start from a minimum beside that path, and every method's highest free energy is on that same path, which needn't be the lowest by the other methods. These calculations missed their check against measurements. ωB97M-V's barriers are 13 kJ/mol (17%) off on average for molecules in water, and order 49 of 53 clearly different pairs rightly, but its differences are about as far off as the measured ones are large. Against films' etch rates it's 27 kJ/mol (30%) off for Si, Ge and their compounds, and 44 (54%) too low for metals' oxides. It orders only 24 of 35 clear pairs of films rightly, and wrongly makes nitride faster than silica in dilute HF, and Ge slower than Si in H₂O₂.", "A metal starts with at most four neighbours here, fewer than it has in many solids, and so may react far more easily than its film. Its levels include its uptake of water, which is taken to be fast, so they aren't like for like with a nonmetal's. It can take up only the case's own few waters, which it shares with any second metal, so it may still have too few.", "The etchant's parts start together, and the cost of bringing them together from a dilute bath is left out."], "members": [{"member": "Al(OH)₂(H₂O)–NHAl(OH)₂(H₂O)", "ωB97M-V": -21.8, "PBE0-D3(BJ)": -20.7, "r²SCAN-D4": -30.7, "LC-ωPBE-D3(BJ)": -19.7, "ωB97M-V in C-PCM": -36.8}, {"member": "Ga(OH)₂(H₂O)–NHGa(OH)₂(H₂O)", "ωB97M-V": -2.5, "PBE0-D3(BJ)": -0.9, "r²SCAN-D4": -1.0, "LC-ωPBE-D3(BJ)": 3.6, "ωB97M-V in C-PCM": -19.4}], "agreement": {"margin": 4.0, "all methods": {"on_each_member's_sign": {"agree": 1, "disagree": 0, "too_close_to_tell": 1}, "on_each_pair's_order": {"agree": 1, "disagree": 0}}, "PBE0-D3(BJ) against ωB97M-V": {"on_each_member's_sign": {"agree": 1, "disagree": 0, "too_close_to_tell": 1}, "on_each_pair's_order": {"agree": 1, "disagree": 0}, "mean_difference": 1.35, "mean_absolute_difference_as_percent_of_the_mean_size": 11.1, "mean_absolute_difference_in_changes_between_members_as_percent_of_their_mean_size": 2.6}, "r²SCAN-D4 against ωB97M-V": {"on_each_member's_sign": {"agree": 1, "disagree": 0, "too_close_to_tell": 1}, "on_each_pair's_order": {"agree": 1, "disagree": 0}, "mean_difference": -3.7, "mean_absolute_difference_as_percent_of_the_mean_size": 42.8, "mean_absolute_difference_in_changes_between_members_as_percent_of_their_mean_size": 53.9}, "LC-ωPBE-D3(BJ) against ωB97M-V": {"on_each_member's_sign": {"agree": 1, "disagree": 0, "too_close_to_tell": 1}, "on_each_pair's_order": {"agree": 1, "disagree": 0}, "mean_difference": 4.1, "mean_absolute_difference_as_percent_of_the_mean_size": 33.7, "mean_absolute_difference_in_changes_between_members_as_percent_of_their_mean_size": 20.7}, "ωB97M-V in C-PCM against ωB97M-V": {"on_each_member's_sign": {"agree": 1, "disagree": 0, "too_close_to_tell": 1}, "on_each_pair's_order": {"agree": 1, "disagree": 0}, "mean_difference": -15.9, "mean_absolute_difference_as_percent_of_the_mean_size": 131.3, "mean_absolute_difference_in_changes_between_members_as_percent_of_their_mean_size": 9.8}}}, {"quantity": "the free energy of the whole reaction with the neutral reagent, between separate molecules with no explicit water at 25 °C, in kJ/mol", "methods_and_checks": ["Each cluster is a free molecule, whose name gives the bond that breaks after a dash, or as atoms 1 and 2 of its SMILES, and one step's rate isn't a film's etch rate. The functionals' values are def2-TZVPD single points by PySCF 2.15.1, in SMD water unless another continuum is named, on B3LYP-D4's structures, which a learned potential proposed, and with B3LYP-D4's vibrations. Any CCSD(T) is Psi4 1.11's DLPNO, with MP2's correction to the basis limit and ωB97M-V's solvation. The separate reactants are the cluster alone, and the etchant with its waters, each at 1 mol/L but for water, which is pure.", "Against eight measured equilibria, ωB97M-V's net reactions are 28 kJ/mol (109%) too favourable for the four in which HF replaces a borate's OH, and 6 (47%) off on average for the rest."], "members": [{"member": "Al(OH)₂(H₂O)–NHAl(OH)₂(H₂O)", "note": "The form of [OH][Al]([OH])(<-[OH2])[NH][Al]([OH])([OH])<-[OH2] that is used has NH₂(Al)(Al) and OH(Al) in place of the named form's NH(Al)(Al) and OH₂(Al), since none was found that is clearly lower by ωB97M-V. The form of O=S(=O)(O)[O][Al]([OH])([OH])<-[OH2] that is used has O(S) and OH₂(Al) in place of the named form's OH(Al) and OH(S), since none was found that is clearly lower by ωB97M-V. The form of [NH2][Al]([OH])([OH])<-[OH2] that is used has NH₃(Al) and OH(Al) in place of the named form's NH₂(Al) and OH₂(Al), since none was found that is clearly lower by ωB97M-V.", "ωB97M-V": -90.0, "PBE0-D3(BJ)": -85.0, "r²SCAN-D4": -85.4, "LC-ωPBE-D3(BJ)": -89.8, "CCSD(T)": -93.6, "ωB97M-V in C-PCM": -64.2}, {"member": "Ga(OH)₂(H₂O)–NHGa(OH)₂(H₂O)", "note": "The form of [OH][Ga]([OH])(<-[OH2])[NH][Ga]([OH])([OH])<-[OH2] that is used has NH₂(Ga)(Ga) and OH(Ga) in place of the named form's NH(Ga)(Ga) and OH₂(Ga), since none was found that is clearly lower by ωB97M-V. The form of O=S(=O)(O)[O][Ga]([OH])([OH])<-[OH2] that is used has O(S) and OH₂(Ga) in place of the named form's OH(Ga) and OH(S), since none was found that is clearly lower by ωB97M-V. The form of [NH2][Ga]([OH])([OH])<-[OH2] that is used has NH₃(Ga) and OH(Ga) in place of the named form's NH₂(Ga) and OH₂(Ga), since none was found that is clearly lower by ωB97M-V.", "ωB97M-V": -67.3, "PBE0-D3(BJ)": -64.2, "r²SCAN-D4": -62.7, "LC-ωPBE-D3(BJ)": -67.5, "CCSD(T)": -66.4, "ωB97M-V in C-PCM": -44.1}], "agreement": {"margin": 4.0, "all methods": {"on_each_member's_sign": {"agree": 2, "disagree": 0}, "on_each_pair's_order": {"agree": 1, "disagree": 0}}, "PBE0-D3(BJ) against ωB97M-V": {"on_each_member's_sign": {"agree": 2, "disagree": 0}, "on_each_pair's_order": {"agree": 1, "disagree": 0}, "mean_difference": 4.05, "mean_absolute_difference_as_percent_of_the_mean_size": 5.1, "mean_absolute_difference_in_changes_between_members_as_percent_of_their_mean_size": 8.4}, "r²SCAN-D4 against ωB97M-V": {"on_each_member's_sign": {"agree": 2, "disagree": 0}, "on_each_pair's_order": {"agree": 1, "disagree": 0}, "mean_difference": 4.6, "mean_absolute_difference_as_percent_of_the_mean_size": 5.8, "mean_absolute_difference_in_changes_between_members_as_percent_of_their_mean_size": 0.0}, "LC-ωPBE-D3(BJ) against ωB97M-V": {"on_each_member's_sign": {"agree": 2, "disagree": 0}, "on_each_pair's_order": {"agree": 1, "disagree": 0}, "mean_difference": 0.0, "mean_absolute_difference_as_percent_of_the_mean_size": 0.3, "mean_absolute_difference_in_changes_between_members_as_percent_of_their_mean_size": 1.8}, "CCSD(T) against ωB97M-V": {"on_each_member's_sign": {"agree": 2, "disagree": 0}, "on_each_pair's_order": {"agree": 1, "disagree": 0}, "mean_difference": -1.35, "mean_absolute_difference_as_percent_of_the_mean_size": 2.9, "mean_absolute_difference_in_changes_between_members_as_percent_of_their_mean_size": 19.8}, "ωB97M-V in C-PCM against ωB97M-V": {"on_each_member's_sign": {"agree": 2, "disagree": 0}, "on_each_pair's_order": {"agree": 1, "disagree": 0}, "mean_difference": 24.5, "mean_absolute_difference_as_percent_of_the_mean_size": 31.2, "mean_absolute_difference_in_changes_between_members_as_percent_of_their_mean_size": 11.5}}}]}